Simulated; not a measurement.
{"formula": "K3CmO3", "space_group": "Imma", "property": "refractive index and optical absorption", "method": {"name": "r²SCAN by independent particles, moved to HSE06's gap, without excitons, local fields, phonons or spin–orbit coupling", "program": "dft", "known_error": "In our test on PbTe, whose gap spin–orbit coupling nearly closes, this method falsely made it a solar cell of 28% efficiency."}, "notes": ["The onsets share the error of HSE06's gap. We have no test on such magnets, and in our tests on four magnetic dioxides of actinides HSE06 missed the measured gap by 0.3 eV on average.", "The remaining notes are on the crystal's structure and ground state.", "Nearly all the compounds of Cm from which the hull is built are copies of like elements' compounds, so a missing competing phase is likelier than usual.", "The ground state's two gaps alone don't show whether spin–orbit coupling has inverted the bands.", "With spin–orbit coupling a gap in r²SCAN is usually too narrow, unless the bands are inverted, so it needn't be nearer the real one than the gap without.", "r²SCAN can choose the wrong magnetic order, or give one to a crystal that really has none."], "caution": "Some of these results are doubtful; see the notes after them.", "structure": {"cell": {"a": 7.007, "b": 7.542, "c": 11.043}, "sites": [["K", "4e", 0, 0.25, 0.22], ["K", "8f", 0.2513, 0, 0], ["Cm", "4e", 0, 0.25, 0.7834], ["O", "4e", 0, 0.25, 0.9777], ["O", "8g", 0.25, 0.5437, 0.25]], "relaxed_in": "r²SCAN", "starting_structure": "a guess, made by putting other elements into another crystal's structure, with its cell estimated from like compounds, by learned potentials and a fit to DFT's volumes"}, "values": {"refractive_index_at_long_wavelengths": 1.8, "electronic_permittivity": 3.24, "refractive_index_at_589_nm": 1.91, "refractive_index_at_589_nm_by_polarisation": {"along a": 1.93, "along b": 1.86, "along c": 1.93}, "birefringence_at_long_wavelengths": 0.083, "birefringence_at_589_nm": 0.073, "abbe_number": null, "onset_of_direct_absorption_at_1_per_μm_eV": 2.11, "onset_above_band_gap_eV": 0.18, "onset_of_direct_absorption_at_10_per_μm_eV": 4.38, "direct_absorption_at_589_nm_per_μm": 0.97, "efficiency_of_an_ideal_solar_cell_0.5_μm_thick_by_direct_absorption_percent": 16.2}, "ground_state": {"method": "r²SCAN", "program": "dft", "energy_above_hull_meV_per_atom": 27, "magnetic_order": "antiferromagnetic"}, "notes_on_the_results": {"notes": ["Spin–orbit coupling takes much of r²SCAN's gap, so this spectrum, which lacks it, may be far from the real one.", "Every transition is moved up by 1.13 eV, which makes the least direct gap 1.99 eV, as in HSE06. The band gap in HSE06 is 1.92 eV, and without phonons nothing is absorbed between the two.", "The transition across r²SCAN's least direct gap, at Γ, is weak: its Kane energy 2|p|²/m is 0.09 eV, as a mean over polarisations (0.00 along a, 0.28 along b and 0.00 along c). No transition at that point up to 3.0 eV higher has a mean Kane energy of 1 eV.", "Some polarisation reaches 1 per μm at 2.01 eV, and at 2.82 eV all of them do, a spread of 0.81 eV. By axis, it is first reached at 2.13 eV along a, 2.01 eV along b and 2.82 eV along c. In between, the strongest absorption falls back to 1.8 per μm, at 2.64 eV.", "Up to 9 eV, the mean ε₂, smoothed by 0.1 eV, has peaks of 0.80 at 3.8 eV, 2.8 at 5.6 eV and 2.5 at 7.2 eV.", "Light of 589 nm lies above the direct gap, so the index there is the real part of a complex one, which we haven't tested and which can change fast with the wavelength. The mean index rises by 0.0120 from 656 to 486 nm, for an Abbe number of 75.3, which doesn't count, since the crystal absorbs at or near those wavelengths.", "The mean indices, the absorption, its onsets and the efficiency are from n and k averaged over the three principal polarisations, whose permittivities are the eigenvalues of the complex tensor. The electronic permittivity is the mean of those eigenvalues in the static limit, and so needn't be the mean index squared. At 589 nm the three polarisations have indices of 1.86, 1.93 and 1.93, and coefficients 4πk/λ of 2.3, 0.02 and 0.61 per μm. Where the polarisations differ much, a real film or powder can be far from their mean, depending on its grains' size and orientation.", "Sunlight (AM1.5G) offers 16.4 mA/cm² above the band gap of 1.92 eV, of which a film 500 nm thick on a mirror, with no reflection at its front, absorbs 10.9 by direct transitions. With only the radiative loss of a perfect absorber with that gap, a film's efficiency would be 16.2%. That is as uncertain as the absorption near the edge.", "The shift exceeds the gap that it corrects, so the strength of the absorption near the edge is uncertain. Where that absorption is strong, the index is uncertain too, even at long wavelengths. In a magnet one shift for all transitions is crude, and those within an ion's own shell, which colour many such crystals, are missing. With Cm, spin–orbit coupling could lower the edge by anything from almost nothing to about 1.2 eV, and no value from this spectrum is corrected for that. If p, d or f levels of Cm form a band edge, spin–orbit coupling mixes them, which can brighten a weak or forbidden transition, though not one that parity forbids, and can shrink the spread between polarisations. r²SCAN misplaces the f levels of Cm, so the transitions from or to them are unreliable.", "The remaining notes are on the crystal's structure and ground state.", "At its size, the gap in r²SCAN is typically 20 to 40% too narrow, by our tests, and can be under half the real one."]}, "run_times": {"this_property": ["HSE06 single point with band energies (14 atoms, 3×3×3 k-mesh, bands at 5 k-points, spin-polarised): 3.6 min on 16 vCPUs (Intel Xeon).", "r²SCAN single point with independent-particle optics, 2 runs (14 atoms, 144 k-points, spin-polarised): 80 s (1 k-point for the optics, 45 empty bands) and 13 min (80 empty bands, k·p interpolation between the k-points) on 16 vCPUs (Intel Xeon).", "Together these used 4.9 vCPU-hours."]}}